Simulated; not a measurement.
{"formula": "Tl4Dy3TmS8", "space_group": "R-3m", "property": "refractive index and optical absorption", "method": {"name": "r²SCAN+rVV10 by independent particles, moved to HSE06's gap, without excitons, local fields, phonons or spin–orbit coupling", "program": "our DFT code", "known_error": "We have no test with 4f electrons held in the core, and in our tests on 54 other crystals with direct gaps over 1.2 eV, it missed the refractive index measured below the gap by 3% on average."}, "notes": ["If p, d or f levels of Tl form a band edge, spin–orbit coupling mixes them, which can brighten a weak or forbidden transition, though not one that parity forbids, and can shrink the spread between polarisations. The 4f electrons of Dy and Tm are held in the core, so every transition from or to them is missing, and the real crystal can absorb light below these onsets.", "Spin–orbit coupling, which is left out, narrows the band gap by an estimated 0.13 eV, and may move the onsets by as much.", "The onsets share the error of HSE06's gap. In our tests on six semiconductors with 4f electrons in the core, HSE06's gap was narrower than the measured one, mostly an edge of absorption, by 0.35 eV on average and by up to 0.6.", "Coordinates of k are in the reciprocal axes of the conventional cell.", "The remaining notes are on the crystal's structure and ground state.", "Dy and Tm are calculated as trivalent, with their 4f electrons held in the core, so those moments and levels are left out. Their PAW files are pslibrary's, regenerated with an added f projector that was set by agreement with VASP.", "Tm's empty 4f level may really lie below the conduction band, and narrow the gap.", "The gap in r²SCAN+rVV10 is typically 20 to 30% too narrow, by our tests.", "With spin–orbit coupling a gap in r²SCAN+rVV10 is usually too narrow, so it needn't be nearer the real one than the gap without.", "The ground state's values with spin–orbit coupling are our DFT code's without it, plus the changes that VASP finds in r²SCAN, since our DFT code can't add it with our PAW files that hold 4f electrons in the core."], "caution": "The crystal's structure or ground state is in some doubt; see the notes after the results.", "values": {"refractive_index_at_long_wavelengths": 2.59, "electronic_permittivity": 6.69, "refractive_index_at_589_nm": 2.76, "refractive_index_at_589_nm_by_polarisation": {"across c": 2.73, "along c": 2.83}, "birefringence_at_long_wavelengths": 0.083, "birefringence_at_589_nm": 0.103, "abbe_number": null, "onset_of_direct_absorption_at_1_per_μm_eV": 3.27, "onset_above_band_gap_eV": 1.3, "onset_of_direct_absorption_at_10_per_μm_eV": 3.72, "direct_absorption_at_589_nm_per_μm": 0, "efficiency_of_an_ideal_solar_cell_0.5_μm_thick_by_direct_absorption_percent": 1.4}, "structure": {"cell": {"a": 7.938, "c": 22.381}, "sites": [["Tl", "3a", 0, 0, 0], ["Tl", "9e", 0.5, 0, 0], ["Dy", "9d", 0.5, 0, 0.5], ["Tm", "3b", 0, 0, 0.5], ["S", "6c", 0, 0, 0.2334], ["S", "18h", 0.1651, 0.8349, 0.5663]], "relaxed_in": "r²SCAN+rVV10", "starting_structure": "a calculated one from the Alexandria database"}, "ground_state": {"method": "r²SCAN+rVV10", "program": "our DFT code", "energy_above_hull_meV_per_atom": 1, "magnetic_order_without_4f_moments": "none"}, "notes_on_the_results": {"notes": ["Every transition is moved up by 0.43 eV, which makes the least direct gap 2.32 eV, as in HSE06. The band gap in HSE06 is 1.97 eV, and without phonons nothing is absorbed between the two. The calculated cell is nearly 4 copies of a smaller one, whose bands it folds together, so the least direct gap here may be an indirect gap of that smaller cell.", "The transition across r²SCAN+rVV10's least direct gap, at the zone-boundary point k = (0, 0, 1.5) in this cell's folded zone, is forbidden or nearly so: its Kane energy 2|p|²/m is under 0.01 eV. The first transition at that point whose mean Kane energy is 1 eV or more lies 0.93 eV higher.", "Direct absorption that is under 1 per μm, but can still matter in a thick piece, begins at the least direct gap of 2.32 eV.", "Some polarisation reaches 1 per μm at 3.25 eV, and at 3.34 eV all of them do, a spread of 0.09 eV. By axis, it is first reached at 3.34 eV across c and 3.25 eV along c.", "Up to 9 eV, the mean ε₂, smoothed by 0.1 eV, has a peak of 16 at 4.7 eV.", "The mean index rises by 0.1486 from 656 to 486 nm, for an Abbe number of 11.9, which doesn't count, since the crystal absorbs at or near those wavelengths.", "Sunlight (AM1.5G) offers 15.3 mA/cm² above the band gap of 1.97 eV, of which a film 500 nm thick on a mirror, with no reflection at its front, absorbs 1.0 by direct transitions. With only the radiative loss of a perfect absorber with that gap, a film's efficiency would be 1.4%.", "The remaining notes are on the crystal's structure and ground state.", "The ground state's band edges weren't searched for again with spin–orbit coupling, so its gap with that may be too wide."]}, "run_times": {"this_property": ["Our DFT code, HSE06 single point with band energies (16 atoms, 25 k-points, bands at 1 k-point): 1.9 min on 16 vCPUs (Intel Xeon).", "Our DFT code, r²SCAN+rVV10 single point with independent-particle optics (16 atoms, 50 k-points, 166 bands, k·p interpolation between the k-points): 2.2 min on 4 vCPUs (Intel Xeon).", "Our DFT code, r²SCAN+rVV10 single point with independent-particle optics (16 atoms, 50 k-points, 1 k-point for the optics, 49 empty bands): 61 s on 4 vCPUs (Intel Xeon).", "Together these used 44 vCPU-minutes."]}}